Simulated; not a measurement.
{"formula": "Rh6Zn5Sb", "space_group": "Immm", "property": "orbital make-up of the electronic states", "method": {"name": "r²SCAN, with Löwdin's projections of the states", "program": "our DFT code", "known_error": "In our tests on 61 crystals, our DFT code and VASP agreed within 0.05 eV on a centre and 1 point on a share nine times in ten, but another choice of orbitals often changes a share by 10 to 60% of itself, and typically moves a centre by 0.1 eV, or by 0.3 for an early metal's d and 0.7 for a metal's p."}, "notes": ["Our DFT code projects the states on free atoms' orbitals, made orthogonal by Löwdin's method, and our own script averages over energy, so counts and shares are approximate.", "A shell's centre is the mean energy of the middle 80% of its filled states, over all its element's atoms, and its marks are the means around their 10% and 90% points. Its count includes its share of the bonds, so a formally empty shell has one too.", "In our tests against measurement (in arXiv:1505.05245 and arXiv:2007.11150), r²SCAN put the d states of Zn and Cd 1.6 to 3.2 eV too high.", "Energies are from the Fermi level, and states are counted down to −12 eV, or −17 for Zn 3d, Sb 5s and Sb 5p. A shell may have gaps between its marks, so its centre is a mean and needn't be a level. Weight in a distant band can pull a mark far out, and the centre too.", "Densities of states are of both spins, and are converged to about 5%, except beside narrow peaks and in dips. Those at the Fermi level are averaged over about 0.1 eV, so beside a steep edge they take in its tail.", "The rest of the states lies in shells that aren't named, such as most elements' outer s, or in no orbital, as between the atoms. Most metals' empty p shells aren't projected on, so their neighbours' counts and shares take in part of that weight.", "These states are calculated without spin–orbit coupling, which would split Sb 5p."], "structure": {"cell": {"a": 4.278, "b": 6.05, "c": 12.833}, "sites": [["Rh", "4g", 0, 0.2482, 0], ["Rh", "8l", 0, 0.2503, 0.3341], ["Zn", "2b", 0, 0.5, 0.5], ["Zn", "4i", 0, 0, 0.1677], ["Zn", "4j", 0.5, 0, 0.327], ["Sb", "2c", 0.5, 0.5, 0]], "relaxed_in": "r²SCAN", "starting_structure": "a calculated one from the Alexandria database"}, "values": {"filled_shells": {"Rh 4d": {"electrons_per_atom": 8.7, "centre_eV": -2.31, "lower_mark_eV": -5.1, "upper_mark_eV": -0.8}, "Zn 3d": {"electrons_per_atom": 10.0, "centre_eV": -6.98, "lower_mark_eV": -7.3, "upper_mark_eV": -6.1}, "Sb 5s": {"electrons_per_atom": 1.5, "centre_eV": -11.0, "lower_mark_eV": -11.9, "upper_mark_eV": -5.1}, "Sb 5p": {"electrons_per_atom": 3.3, "centre_eV": -5.19, "lower_mark_eV": -7.6, "upper_mark_eV": -1.9}}, "states_at_the_fermi_level_per_eV_per_atom": 0.3, "mean_states_per_eV_per_atom_in_ranges_from_the_fermi_level": {"−1.5 to 0 eV": 1.02, "−0.3 to 0 eV": 0.34, "0 to 0.3 eV": 0.28, "0 to 1.5 eV": 0.31}, "shares_at_the_fermi_level_percent": {"Rh 4d": 76, "Sb 5p": 4, "Zn 3d": 2, "Sb 5s": 1, "the rest": 17}, "states_at_the_fermi_level_per_eV_per_atom_of_its_element": {"Rh 4d": 0.46, "Zn 3d": 0.012, "Sb 5s": 0.029, "Sb 5p": 0.15}}, "ground_state": {"method": "r²SCAN", "program": "our DFT code", "energy_above_hull_meV_per_atom": 0, "magnetic_order": "none"}, "notes_on_the_results": {"notes": ["Within 1.5 eV of the Fermi level the density of states, per eV and atom and averaged over about 0.1 eV, is highest (1.63) at −0.95 eV. It stays above half of that from −2.48 to −0.63 eV, which reaches beyond those 1.5 eV. Within 1.5 eV of the Fermi level it is lowest (0.17) at +0.60 eV."]}, "run_times": {"this_property": ["Our DFT code, r²SCAN single point with density of states (12 atoms, 9×9×9 k-mesh, 16×16×16 k-mesh for the density of states): 57 s on 16 vCPUs (AMD EPYC)."]}}